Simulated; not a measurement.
{"formula": "BiNi2BP2O10", "space_group": "P2_1/m", "property": "band gap", "method": {"name": "HSE06, without phonons or spin–orbit coupling, but for the values that name the coupling", "program": "dft", "known_error": "In our tests on 44 magnetic insulators of 3d metals, HSE06 missed the measured gap, mostly an edge of absorption, by 0.7 eV on average, and was usually too wide."}, "notes": ["HSE06's band edges were sought on its k-mesh, at points where the ground state's bands lie at or near their edges, and where its own levels pointed to a narrower gap. So a place that symmetry doesn't fix is usually taken from those bands, and is only rough.", "Excitations within a partly filled d shell can absorb light far below this gap.", "That is with the moments along c, and is only an estimate, since a magnet's band edges may be other states in the two methods.", "Coordinates of k are in the reciprocal axes of the conventional cell.", "The remaining notes are on the crystal's structure and ground state.", "r²SCAN+U can choose the wrong magnetic order, or give one to a crystal that really has none."], "structure": {"cell": {"a": 5.053, "b": 11.26, "c": 6.334, "beta": 107.09}, "sites": [["Bi", "2e", 0.2487, 0.25, 0.0565], ["Ni", "4f", 0.151, 0.6059, 0.6648], ["B", "2e", 0.4377, 0.25, 0.512], ["P", "4f", 0.2937, 0.5645, 0.2144], ["O", "2e", 0.1513, 0.25, 0.3639], ["O", "2e", 0.6258, 0.25, 0.3743], ["O", "4f", 0.0834, 0.5492, 0.3452], ["O", "4f", 0.1463, 0.6253, 0.9921], ["O", "4f", 0.4302, 0.0518, 0.1813], ["O", "4f", 0.4658, 0.1446, 0.6543]], "relaxed_in": "r²SCAN+U (U = 2.4 eV on Ni)", "starting_structure": "a measured one from the Crystallography Open Database"}, "values": {"band_gap_eV": 5.36, "gap_type": "indirect", "valence_top_at": "near k = (0.17, 0.5, −0.33)", "conduction_bottom_at": "zone-boundary point k = (0.5, 0, 0)", "least_direct_gap_eV": 5.43, "least_direct_gap_at": "near k = (0.13, 0, −0.44)", "band_gap_with_spin_orbit_eV": 5.27, "sizes_of_the_largest_moments_within_atomic_spheres_μB": {"Ni": 1.74}}, "ground_state": {"method": "r²SCAN+U", "program": "dft", "energy_above_hull_meV_per_atom": 0, "band_gap_eV": 4.09, "band_gap_with_spin_orbit_eV": 4.01, "magnetic_order": "antiferromagnetic"}, "notes_on_the_results": {"notes": ["The gap with spin–orbit coupling is HSE06's, less the 0.09 eV that the coupling takes from the gap in r²SCAN+U on this structure."]}, "run_times": {"this_property": ["HSE06 single point with band energies (32 atoms, 18 k-points, bands at 4 k-points, spin-polarised): 7.7 min on 16 vCPUs (Intel Xeon)."]}}